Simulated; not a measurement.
{"film": "amorphous Ga–Zn oxide (Ga:Zn = 1:5)", "defect": "an oxygen vacancy", "method": "Plane-wave PAW DFT in VASP 6.6.1, with the potentials In_d, Ga_d_GW, Zn, O and H, at 450 eV, in a periodic amorphous cell of about 72 metal atoms, made self-consistent at the one k-point (¼, ¼, ¼). Each run begins with a rough one in PBEsol, which in a charged cell gives a BRMIX warning, as it starts from neutral atoms. Every run is a single point at a structure that r²SCAN relaxed in our DFT code, in a cell that a learned potential had quenched. A defect's structure is a minimum from a search about one site. It needn't be the lowest there, nor its charge the stable one. The cell has one defect for about 100 O, and a uniform background cancels any charge. Its O are matched to the perfect film's by the least movement, which also names any vacant site, and a distance from the defect is from the nearest of that site and its H. r²SCAN and LAK are meta-GGAs, and HSE06 is a screened hybrid. A hyperfine coupling, as ESR or ENDOR sees it, is between the cell's one unpaired electron and a nucleus, with the atoms at rest, scalar relativity and no spin–orbit coupling. It has an isotropic (Fermi contact) part and a dipolar one, and its principal values include both. The core's polarisation is included for O, and left out for the metals. The nuclear g-factors are 5.586 for ¹H, −0.758 for ¹⁷O, 1.231 for ¹¹⁵In, 1.344 for ⁶⁹Ga and 0.350 for ⁶⁷Zn, from PySCF's table. An atom's spin is that within its own sphere, so the atoms' spins add up to less than one, and H's small sphere holds only about 37% of a neutral H atom's. The spread is the share of the atoms over which the spin lies, by the participation ratio of their spins' sizes. The pattern's standard deviation is that in field of all the ESR lines together, resolved splittings included, from the couplings of all the cell's In, Ga and H, taken as those isotopes, over all directions, at a g of 2 and in a much greater field. It isn't one line's width, and where one nucleus gives most of it, ESR may see separate lines. In, Ga and Zn count as bonded to O within 2.65, 2.35 and 2.5 Å, and to H within 2.45, 2.2 and 2.25, and H to O within 1.3.", "film's_making": "The film is modelled by 7 cubic, periodic and stoichiometric cells of 150 atoms, with no surface and no hydrogen of their own. A learned potential cooled each from a melt, at 30 K/ps from 1,900 to 700 K, at no pressure. Most compositions were cooled more slowly, but those like this one then tend to crystallise. 1 more of this film's cells was dropped for beginning to crystallise. r²SCAN relaxed the cells to zero pressure, though a cube keeps a shear stress of about 1 GPa, and aged them: it put a vacancy (neutral, and +2) or a proton at each O, or a hydride beside each metal atom, relaxed, undid that and relaxed again, and kept any form that was over 0.04 eV lower with no O–O or metal–metal bond. A wider search can still find lower ones. A sputtered or ALD film isn't made so, and its structure may differ.", "known_errors": "Such a form is almost never the stable one, and many sites have none. Of about 2,100, 99% lay over the mean of the two neighbouring charges in HSE06, and a neutral H atom by 1.7 to 3.2 eV. In eight small radicals in r²SCAN, each element's largest principal values were on average within 3% of those of PySCF with all electrons. In another, whose spin lies in a p orbital of O, r²SCAN's isotropic part there was 50% too large, and HSE06's 4%. At a Zn with spin in its d shell, the core's term that is left out can exceed the isotropic coupling. In six defects' cells in r²SCAN, four k-points moved the largest isotropic coupling by at most 3%, though in three the gap closed, so a larger cell, which wasn't tried, might not hold the electron so. LAK's and HSE06's values are at r²SCAN's structure, and would differ at their own. No second code has repeated a film.", "lab_check": "Against the largest principal values at ten nuclei, of interstitial Zn in ZnSe, H in CaF₂, muonium in MgO and the radicals ZnH, GaO and InO, HSE06's median miss was 5%, with eight within 30%, which passes our bars of 15% and three quarters. r²SCAN's was 5%, and LAK's 6%. But the only Ga and In among them, in GaO and InO, were 46 and 68% too small in HSE06, 30 and 44% in r²SCAN, and 10 and 12% in LAK. We found no measured coupling of a vacancy, or in a film.", "series": "Hyperfine couplings: oxygen vacancies in amorphous Ga–Zn oxide (Ga:Zn = 1:5)", "cell": {"name": "cell 2, site 142", "atoms_with_no_defect": "Ga12 Zn60 O78", "side_Å": 12.43, "film's_density_g/cm³": 5.27}, "charge": "+1", "metals_about_the_vacant_site_in_the_perfect_film": "Zn4", "atoms_within_4_Å_of_the_defect_or_described_below,_by_their_numbers_in_this_cell,_xyz_in_Å": "the vacant site: 0.00 0.00 0.00; Zn 29: -0.08 1.36 -1.19; Zn 21: -1.77 0.43 0.76; Zn 36: 1.66 -0.86 1.07; Zn 55: 0.19 -2.20 -1.47; O 143: 1.71 -2.26 -0.30; O 125: -1.49 -0.30 2.54; O 114: 1.45 1.18 -2.37; O 87: -1.45 -2.59 -0.57; O 121: -3.12 -0.24 -0.45; O 134: 0.13 3.17 -0.50; O 112: -1.38 1.31 -2.73; O 102: 1.06 -2.27 2.25; O 78: 2.95 0.23 1.81; Zn 38: 2.41 2.03 1.73; O 110: -2.42 2.18 1.58; O 95: 0.38 2.73 2.44; O 104: -0.11 -1.65 -3.29; Zn 60: -1.13 1.62 3.11; Zn 19: -0.44 -1.82 3.21; Zn 70: -1.00 3.42 1.10; Ga 7: -2.98 -1.98 -1.29; Zn 30: -3.08 1.44 -1.79; Zn 40: 1.46 -0.44 -3.56; Zn 71: -3.12 -1.10 3.30", "electrons": "one more than O²⁻, OH⁻, H⁻ and H₂ need", "spin's_spread": {"r²SCAN": 0.08, "LAK": 0.079, "HSE06": 0.066}, "atom_with_the_most_spin_in_its_sphere": {"r²SCAN": "Zn 29", "LAK": "Zn 29", "HSE06": "Zn 29"}, "nuclei,_which_are_any_H_and_the_atoms_with_the_most_spin_or_contact_density": [{"nucleus": "⁶⁷Zn of atom 29", "neighbours": "O at 1.94, 1.94 and 2.02 Å; nearest metal Zn at 2.72 Å", "from_the_defect_Å": 1.81, "in_the_perfect_film": "O at 1.91, 1.93, 1.95 and 2.05 Å; nearest metal Zn at 2.67 Å", "moved_from_there_Å": 0.2, "spin_in_s,_p_and_d": {"r²SCAN": "0.047 0.054 0.005", "LAK": "0.050 0.057 0.002", "HSE06": "0.052 0.056 0.004"}, "isotropic_coupling_MHz": {"r²SCAN": 211, "LAK": 214, "HSE06": 224}, "principal_values_MHz": {"r²SCAN": [199, 203, 230], "LAK": [202, 205, 235], "HSE06": [212, 215, 244]}}, {"nucleus": "⁶⁷Zn of atom 21", "neighbours": "O at 1.93, 1.94 and 2.04 Å; nearest metal Zn at 2.71 Å", "from_the_defect_Å": 1.97, "in_the_perfect_film": "O at 1.95, 1.95, 1.96 and 2.06 Å; nearest metal Zn at 2.73 Å", "moved_from_there_Å": 0.2, "spin_in_s,_p_and_d": {"r²SCAN": "0.040 0.049 0.009", "LAK": "0.041 0.051 0.008", "HSE06": "0.045 0.051 0.008"}, "isotropic_coupling_MHz": {"r²SCAN": 180, "LAK": 177, "HSE06": 192}, "principal_values_MHz": {"r²SCAN": [170, 173, 199], "LAK": [165, 168, 197], "HSE06": [181, 184, 212]}}, {"nucleus": "¹⁷O of atom 134", "neighbours_(and_how_many_O_each_metal_has)": "Zn at 1.94 Å (3 O), Zn at 1.96 Å (4 O), Zn at 1.97 Å (4 O), Zn at 2.06 Å (4 O)", "from_the_defect_Å": 3.21, "in_the_perfect_film": "Zn at 1.91 Å (4 O), Zn at 1.97 Å (4 O), Zn at 2.00 Å (4 O), Zn at 2.02 Å (4 O)", "moved_from_there_Å": 0.1, "spin_in_s,_p_and_d": {"r²SCAN": "0.004 0.046 0.000", "LAK": "0.004 0.047 0.000", "HSE06": "0.005 0.042 0.000"}, "isotropic_coupling_MHz": {"r²SCAN": -36.1, "LAK": -38.3, "HSE06": -37.4}, "principal_values_MHz": {"r²SCAN": [-27.1, -27.3, -54.0], "LAK": [-29.7, -29.9, -55.3], "HSE06": [-28.7, -29.1, -54.5]}}, {"nucleus": "¹⁷O of atom 112", "neighbours_(and_how_many_O_each_metal_has)": "Zn at 1.95 Å (4 O), Zn at 2.02 Å (3 O), Zn at 2.05 Å (4 O), Zn at 2.08 Å (4 O)", "from_the_defect_Å": 3.32, "in_the_perfect_film": "Zn at 1.96 Å (4 O), Zn at 2.03 Å (4 O), Zn at 2.05 Å (4 O), Zn at 2.10 Å (4 O)", "moved_from_there_Å": 0.06, "spin_in_s,_p_and_d": {"r²SCAN": "0.003 0.032 0.000", "LAK": "0.003 0.033 0.000", "HSE06": "0.003 0.029 0.000"}, "isotropic_coupling_MHz": {"r²SCAN": -26.2, "LAK": -27.3, "HSE06": -27.1}, "principal_values_MHz": {"r²SCAN": [-19.7, -20.1, -38.8], "LAK": [-21.2, -21.3, -39.4], "HSE06": [-20.8, -21.4, -39.1]}}, {"nucleus": "⁶⁷Zn of atom 36", "neighbours": "O at 1.85, 1.93 and 1.96 Å; nearest metal Ga at 2.73 Å", "from_the_defect_Å": 2.16, "in_the_perfect_film": "O at 1.90, 1.95, 1.98 and 2.08 Å; nearest metal Zn at 2.81 Å", "moved_from_there_Å": 0.26, "spin_in_s,_p_and_d": {"r²SCAN": "0.004 0.009 0.007", "LAK": "0.001 0.008 0.009", "HSE06": "0.004 0.010 0.006"}, "isotropic_coupling_MHz": {"r²SCAN": 16.2, "LAK": 6.1, "HSE06": 16.3}, "principal_values_MHz": {"r²SCAN": [12.8, 15.0, 20.9], "LAK": [2.3, 4.8, 11.1], "HSE06": [13.1, 14.9, 21.1]}}, {"nucleus": "⁶⁷Zn of atom 71", "neighbours": "O at 1.92, 1.96, 1.97 and 2.06 Å; nearest metal Zn at 2.77 Å", "from_the_defect_Å": 4.67, "in_the_perfect_film": "O at 1.91, 1.93, 1.96 and 2.06 Å; nearest metal Zn at 2.80 Å", "moved_from_there_Å": 0.08, "spin_in_s,_p_and_d": {"r²SCAN": "0.002 0.002 0.001", "LAK": "0.002 0.002 0.001", "HSE06": "0.002 0.002 0.000"}, "isotropic_coupling_MHz": {"r²SCAN": 8.9, "LAK": 8.2, "HSE06": 7.5}, "principal_values_MHz": {"r²SCAN": [8.4, 8.4, 9.8], "LAK": [7.7, 7.8, 9.2], "HSE06": [7.1, 7.2, 8.3]}}], "ESR_pattern's_standard_deviation_mT": {"whole": {"r²SCAN": 0.4, "LAK": 0.4, "HSE06": 0.4}, "without_the_nucleus_that_adds_most": {"r²SCAN": 0.3, "LAK": 0.2, "HSE06": 0.3}}, "run_times": ["r²SCAN single point with spin, and hyperfine couplings, in VASP (149 atoms): 1,450 s on 16 vCPUs (AMD EPYC).", "LAK single point with spin, and hyperfine couplings, in VASP (149 atoms): 1,062 s on 16 vCPUs (Intel Xeon).", "HSE06 single point with spin, and hyperfine couplings, in VASP (149 atoms): 2,689 s on 32 vCPUs (AMD EPYC)."]}